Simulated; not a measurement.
{"formula": "Fr3IBr2", "space_group": "P-3m1", "property": "refractive index and optical absorption", "method": {"name": "r²SCAN with spin–orbit coupling, by independent particles, with the shift that would give HSE06's gap without the coupling, and without excitons, local fields or phonons", "program": "dft", "known_error": "In our tests it missed 15 measured gaps of compounds of Tl, Pb or Bi by 0.4 eV on average, mostly too low, and eight refractive indices were 4% too high."}, "notes": ["Each transition is smeared by 0.1 eV, which limits how well an onset is placed.", "The onsets rest on HSE06's gap, which is too narrow in such halides, and leave out excitons, which lower a real edge and so take back part of that error. In our tests on five, that gap lay from 1.5 eV under the measured edge of absorption to 0.3 above it.", "The remaining notes are on the crystal's structure and ground state.", "Nearly all the compounds of Fr from which the hull is built are copies of like elements' compounds, so a missing competing phase is likelier than usual.", "The gap of a halide in r²SCAN+rVV10 is typically 25 to 35% too narrow, by our tests.", "With spin–orbit coupling a gap in r²SCAN+rVV10 is usually too narrow, so it needn't be nearer the real one than the gap without."], "values": {"refractive_index_at_long_wavelengths": 1.69, "electronic_permittivity": 2.84, "refractive_index_at_589_nm": 1.72, "birefringence_at_long_wavelengths": 0.003, "birefringence_at_589_nm": 0.004, "abbe_number": 30, "onset_of_direct_absorption_at_1_per_μm_eV": 4.4, "onset_above_band_gap_eV": 0.15, "onset_of_direct_absorption_at_10_per_μm_eV": 5.41, "direct_absorption_at_589_nm_per_μm": 0, "efficiency_of_an_ideal_solar_cell_0.5_μm_thick_by_direct_absorption_percent": 0.0}, "structure": {"cell": {"a": 5.317, "c": 12.995}, "sites": [["Fr", "1a", 0, 0, 0], ["Fr", "2d", "1/3", "2/3", 0.3169], ["I", "1b", 0, 0, 0.5], ["Br", "2d", "1/3", "2/3", 0.8417]], "relaxed_in": "r²SCAN+rVV10", "starting_structure": "a guess, made by putting other elements into another crystal's structure, with its cell estimated from like compounds, by learned potentials and a fit to DFT's volumes"}, "ground_state": {"method": "r²SCAN+rVV10", "program": "dft", "energy_above_hull_meV_per_atom": 58, "magnetic_order": "none"}, "notes_on_the_results": {"notes": ["Every transition is moved up by 0.45 eV, which without the coupling would make the least direct gap 4.56 eV, as in HSE06. The coupling narrows r²SCAN's least direct gap by 0.31 eV, to 3.80 eV, which the shift makes 4.25 eV. It narrows r²SCAN's band gap by 0.31 eV, and the same change turns the 4.56 eV in HSE06 into 4.25 eV.", "The polarisations' onsets lie close together: their spread, from where one reaches 1 per μm to where all do, is 0.08 eV.", "Up to 11 eV, the mean ε₂, smoothed by 0.1 eV, has a peak of 3.3 at 9.1 eV.", "Without the coupling, by the same functional and shift, absorption would reach 1 per μm at 4.66 eV, which is 0.10 eV above its band gap of 4.56 eV; the spread between polarisations would be 0.17 eV; the index at 589 nm would be 1.71; the Abbe number would be 31.4; a film's efficiency would be 0.0%."]}, "run_times": {"this_property": ["r²SCAN single point, 2 runs (6 atoms): 11 s (36 k-points) and 15 s (144 k-points) on 4 vCPUs (Intel Xeon).", "r²SCAN single point with band energies, 2 runs (6 atoms, 36 k-points): 6 s (bands at 3 k-points) and 15 s (bands at 51 k-points) on 4 vCPUs (Intel Xeon).", "HSE06 single point with band energies (6 atoms, 36 k-points, bands at 3 k-points): 31 s on 16 vCPUs (Intel Xeon).", "r²SCAN+SOC single point with band energies (6 atoms, 36 k-points, with a search for the band edges over many further k-points): 75 s on 16 vCPUs (Intel Xeon).", "r²SCAN+SOC single point with independent-particle optics (6 atoms, 75 k-points, 4,800-point k-mesh for the optics, 104 empty bands): 25 min on 32 vCPUs (Intel Xeon).", "r²SCAN single point with independent-particle optics (6 atoms, 75 k-points, 4,800-point k-mesh for the optics, 52 empty bands): 1.9 min on 16 vCPUs (AMD EPYC).", "r²SCAN single point with independent-particle optics (6 atoms, 81 k-points, 52 empty bands, k·p interpolation between the k-points): 4.2 min on 4 vCPUs (Intel Xeon).", "Together these used 15 vCPU-hours."]}}